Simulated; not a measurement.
{"formula": "Cs2KGdCl6", "space_group": "Fm-3m", "property": "refractive index and optical absorption", "method": {"name": "r²SCAN+rVV10 by independent particles, moved to HSE06's gap, without excitons, local fields, phonons or spin–orbit coupling", "program": "dft", "known_error": "We have no test on magnets, and in our tests on 54 other crystals with direct gaps over 1.2 eV, it missed the refractive index measured below the gap by 3% on average."}, "notes": ["In a magnet one shift for all transitions is crude, and those within an ion's own shell, which colour many such crystals, are missing. r²SCAN+rVV10 misplaces the f levels of Gd, so the transitions from or to them are unreliable.", "The onsets rest on HSE06's gap, which is too narrow in such halides, and leave out excitons, which lower a real edge and so take back part of that error. In our tests on five, that gap lay from 1.5 eV under the measured edge of absorption to 0.3 above it.", "The remaining notes are on the crystal's structure and ground state.", "The gap of a halide in r²SCAN+rVV10 is typically 25 to 35% too narrow, by our tests.", "r²SCAN+rVV10 can choose the wrong magnetic order, or give one to a crystal that really has none."], "caution": "The crystal's structure or ground state is in some doubt; see the notes after the results.", "values": {"refractive_index_at_long_wavelengths": 1.59, "electronic_permittivity": 2.53, "refractive_index_at_589_nm": 1.61, "abbe_number": 55, "onset_of_direct_absorption_at_1_per_μm_eV": 6.54, "onset_above_band_gap_eV": 0.07, "onset_of_direct_absorption_at_10_per_μm_eV": 7.64, "direct_absorption_at_589_nm_per_μm": 0, "efficiency_of_an_ideal_solar_cell_0.5_μm_thick_by_direct_absorption_percent": 0.0}, "structure": {"cell": {"a": 11.133}, "sites": [["Cs", "8c", 0.25, 0.25, 0.25], ["K", "4a", 0, 0, 0], ["Gd", "4b", 0.5, 0.5, 0.5], ["Cl", "24e", 0.2626, 0, 0]], "relaxed_in": "r²SCAN+rVV10", "starting_structure": "a calculated one from the Alexandria database"}, "ground_state": {"method": "r²SCAN+rVV10", "program": "dft", "energy_above_hull_meV_per_atom": 17, "magnetic_order": "ferromagnetic", "kind_of_order_is_decided_in_this_method": false}, "notes_on_the_results": {"notes": ["Every transition is moved up by 1.86 eV, which makes the least direct gap 6.47 eV, as in HSE06. That is also its band gap.", "The transition across r²SCAN+rVV10's least direct gap, at Γ, is forbidden or nearly so: its Kane energy 2|p|²/m is under 0.01 eV. The first transition at that point whose mean Kane energy is 1 eV or more lies 1.01 eV higher.", "Up to 13 eV, the mean ε₂, smoothed by 0.1 eV, has 5 peaks, of which the lowest in energy and the most prominent are 0.35 at 6.7 eV, 2.4 at 8.8 eV, 3.4 at 10.3 eV and 3.7 at 11.3 eV.", "The remaining notes are on the crystal's structure and ground state.", "Another structure of this formula, one from our own calculations in space group P2_1/c, lies 12 meV per atom below the crystal.", "The magnetic order is undecided, since the lowest states are too close to rank with confidence. The spins lie 7.9 Å or more apart and hardly couple, so they would be paramagnetic at all but the lowest temperatures."]}, "run_times": {"this_property": ["HSE06 single point with band energies (10 atoms, 16 k-points, bands at 2 k-points, spin-polarised): 25 s on 16 vCPUs (Intel Xeon).", "r²SCAN+rVV10 single point with independent-particle optics (10 atoms, 128 k-points, 119 bands, k·p interpolation between the k-points, spin-polarised): 48 s on 4 vCPUs (AMD EPYC).", "r²SCAN+rVV10 single point with independent-particle optics (10 atoms, 128 k-points, 1 k-point for the optics, 44 empty bands, spin-polarised): 54 s on 4 vCPUs (AMD EPYC).", "Together these used 13 vCPU-minutes."]}}